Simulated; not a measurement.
{"film": "amorphous In–Zn oxide (In:Zn = 1:1)", "defect": "an oxygen vacancy", "method": "Plane-wave PAW DFT in VASP 6.6.1, with the potentials In_d, Ga_d_GW, Zn, O and H, at 450 eV, in a periodic amorphous cell of about 72 metal atoms, made self-consistent at the one k-point (¼, ¼, ¼). Each run begins with a rough one in PBEsol, which in a charged cell gives a BRMIX warning, as it starts from neutral atoms. Every run is a single point at a structure that r²SCAN relaxed in our DFT code, in a cell that a learned potential had quenched. A defect's structure is a minimum from a search about one site. It needn't be the lowest there, nor its charge the stable one. The cell has one defect for about 100 O, and a uniform background cancels any charge. Its O are matched to the perfect film's by the least movement, which also names any vacant site, and a distance from the defect is from the nearest of that site and its H. r²SCAN and LAK are meta-GGAs, and HSE06 is a screened hybrid. A shift is a core electron's binding energy, as XPS sees it, less its element's mean in the perfect cell. An initial-state shift has no hole, and is that of the depth of r²SCAN's 1s level, for the metals too. A shift with the hole comes from the cost in total energy of taking an electron from one atom's O 1s, In 3d, Ga 2p or Zn 2p shell and out of the cell, while the valence electrons relax, without spin, and the atoms and the other core electrons are held. That cost less the 1s level's depth is set against its mean over eight O, or two atoms of that metal, drawn at random from the perfect cell, and the difference is added to the initial-state shift. A defect's cell is aligned with the perfect one on the levels of the half of the atoms that lie furthest from the defect. The atoms described are any hydroxyl's O, the nearest metal to any H on metal and, where electrons are trapped, the nearby metal or pair of metals whose spheres gain most s electrons in r²SCAN. Beside an H, those must also match the metals that hold the electrons in our DFT code. If that leaves no O or no metal, the most changed one is added, which is that within 4 Å whose 1s level the defect moves most, up or down. In, Ga and Zn count as bonded to O within 2.65, 2.35 and 2.5 Å, and to H within 2.45, 2.2 and 2.25, and H to O within 1.3.", "film's_making": "The film is modelled by 7 cubic, periodic and stoichiometric cells of 162 atoms, with no surface and no hydrogen of their own. A learned potential cooled each from a melt, at 10 K/ps from 1,900 to 700 K, at no pressure. 5 more of this film's cells were dropped for beginning to crystallise. r²SCAN relaxed the cells to zero pressure, though a cube keeps a shear stress of about 1 GPa, and aged them: it put a vacancy (neutral, and +2) or a proton at each O, or a hydride beside each metal atom, relaxed, undid that and relaxed again, and kept any form that was over 0.04 eV lower with no O–O or metal–metal bond. A wider search can still find lower ones. A sputtered or ALD film isn't made so, and its structure may differ.", "known_errors": "An initial-state shift can have the wrong sign beside a defect: in our first 450 or so defects, r²SCAN's hole added 0.4 to 1.0 eV at a hydroxyl, and took 0.3 to 1.0 eV from a metal with trapped electrons, 0.2 ± 0.1 from a hydride's metal and 0.1 ± 0.2 from an O beside a vacancy. Beside a charged defect that was alone, with no free carriers, the shifts would be roughly 0.2 eV higher for each positive charge and lower for each negative one, which can be 100% of them, and that isn't added. The few drawn atoms leave the zero of the shifts with a hole unsure by about 0.04 eV, or 8% of a shift of 0.5 eV. In five defects' cells, a cutoff of 600 eV or four k-points moved r²SCAN's shifts by at most 0.01 eV, or 2% of their mean size. Between gases, such shifts were within about 5% of those of PySCF with all electrons, though each metal had only two or three gases. No larger cell was tried, and no second code has repeated a film.", "lab_check": "Against hydroxyls' measured O 1s shifts in eight crystalline hydroxides and oxyhydroxides, r²SCAN's were 14% (0.16 eV) off on average, mostly too small, which passes our bar of 25%. LAK's and HSE06's were 12% off. In amorphous InGaZnO₄, ZnGa₂O₄ and ZnAl₂O₄, seven separations of O 1s from a metal's line, less the same in that metal's own oxide, were 92% (0.23 eV) off in r²SCAN, which misses that bar, though the sources themselves scatter by 0.1 to 0.3 eV. The shifts of metal–metal bonds in GaSe and InSe had the right sign and were 33% too small, but are too few for a test. No shift at a vacancy or a hydride was checked.", "series": "XPS shifts: oxygen vacancies in amorphous In–Zn oxide (In:Zn = 1:1)", "cell": {"name": "cell 2, site 135", "atoms_with_no_defect": "In36 Zn36 O90", "side_Å": 12.77, "film's_density_g/cm³": 6.32}, "charge": "0", "metals_about_the_vacant_site_in_the_perfect_film": "In4", "atoms_within_4_Å_of_the_defect_or_described_below,_by_their_numbers_in_this_cell,_xyz_in_Å": "the vacant site: 0.00 0.00 0.00; In 6: 1.83 0.53 0.21; In 34: -0.17 -0.76 -1.97; In 5: -0.35 -1.55 1.58; O 77: -1.14 -2.02 -0.40; In 4: -1.05 2.10 -0.21; O 74: -1.52 1.25 1.60; O 80: 1.84 -1.67 0.87; O 149: -1.32 1.00 -2.04; O 139: 0.99 2.57 -0.36; O 132: 2.46 0.89 2.12; O 137: 1.56 -1.88 -2.34; Zn 57: 2.00 -2.78 -0.70; O 117: 0.32 -0.81 3.44; Zn 47: 1.73 2.26 -2.18; O 130: 3.20 0.93 -1.39; O 81: 1.13 0.72 -3.48; O 152: -2.42 -1.54 2.44; In 0: -3.33 -2.04 -0.11", "about_this_form": ["In r²SCAN this form's highest filled level lies over the conduction edge or within 0.3 eV of it, so in a larger cell the band may take its electrons."], "atoms": [{"line": "O 1s of atom 74", "is": "the most changed O within 4 Å", "neighbours_(and_how_many_O_each_metal_has)": "In at 2.05 Å (5 O), In at 2.09 Å (5 O), In at 2.18 Å (6 O)", "from_the_defect_Å": 2.54, "in_the_perfect_film": "In at 2.05 Å (5 O), In at 2.05 Å (5 O), In at 2.08 Å (6 O)", "moved_from_there_Å": 0.39, "initial-state_shift_in_r²SCAN_eV": -0.04, "of_which_the_change_from_the_perfect_film_eV": 0.4, "shift_with_the_hole_eV": {"r²SCAN": -0.11, "LAK": -0.13, "HSE06": -0.15}}, {"line": "In 3d of atom 6", "is": "a metal with a share of the trapped electrons", "neighbours": "O at 2.04, 2.15, 2.29 and 2.29 Å; nearest metal Zn at 2.96 Å", "from_the_defect_Å": 1.92, "in_the_perfect_film": "O at 2.01, 2.07, 2.10, 2.24 and 2.35 Å; nearest metal Zn at 2.99 Å", "moved_from_there_Å": 0.21, "s_electrons_gained_in_r²SCAN": 0.1, "initial-state_shift_in_r²SCAN_eV": 0.26, "of_which_the_change_from_the_perfect_film_eV": 0.2, "shift_with_the_hole_eV": {"r²SCAN": -0.63, "LAK": -0.7, "HSE06": -0.78}}], "other_atoms_within_4_Å": {"columns": "the atom (and its neighbours), its distance from the defect in Å, its initial-state shift in r²SCAN, and the change in that from the perfect film, in eV", "rows": ["In 34 (5 O) 2.12 0.32 0.21", "In 5 (5 O, was 6 O) 2.24 0.36 0.16", "O 77 (In4) 2.35 0.37 0.22", "In 4 (5 O) 2.36 0.07 0.27", "O 80 (In2Zn2) 2.63 0.36 0.24", "O 149 (In3Zn) 2.63 0.29 0.05", "O 139 (In3Zn) 2.78 0.06 0.10", "O 132 (In3Zn) 3.37 -0.36 -0.15", "O 137 (InZn3) 3.39 0.04 -0.04", "Zn 57 (4 O) 3.50 0.19 0.13", "O 117 (In2Zn2) 3.55 -0.15 0.09", "Zn 47 (5 O) 3.58 -0.30 -0.07", "O 130 (InZn3) 3.61 -0.19 -0.19", "O 81 (In3Zn2, was In2Zn2) 3.73 -0.16 0.14", "O 152 (In2Zn) 3.77 -0.01 -0.06", "In 0 (5 O) 3.91 0.08 0.01"]}, "initial-state_shifts_in_r²SCAN_of_the_cell's_89_O": {"mean_change_from_the_perfect_film_of_the_11_within_4_Å_eV": 0.07, "greatest_eV": {"here": 0.69, "at_the_same_sites_in_the_perfect_film": 0.64}, "number_over_+0.8_eV": {"here": 0, "at_the_same_sites_in_the_perfect_film": 0}}, "mean_seconds_for_one_hole_on_16_vCPUs,_with_the_last_two_starting_from_r²SCAN's_orbitals": {"the start in PBEsol": 193, "r²SCAN": 454, "LAK": 363, "HSE06": 1926}, "run_times": ["r²SCAN ground state, with core levels and field gradients, in VASP, 2 runs (161 to 162 atoms): 490 to 1,083 s each on 16 vCPUs (AMD EPYC).", "single points with a core hole in r²SCAN, then LAK, then HSE06, in VASP, 2 runs (161 atoms): 2,088 to 3,789 s each on 16 vCPUs (AMD EPYC, Intel Xeon).", "LAK ground state, with core levels and field gradients, in VASP (161 atoms): 852 s on 16 vCPUs (AMD EPYC).", "HSE06 ground state, with core levels and field gradients, in VASP (161 atoms): 1,536 s on 16 vCPUs (Intel Xeon)."]}